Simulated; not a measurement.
{"formula": "Hf2ZrNi3PdAs4", "space_group": "Pm", "property": "band gap", "method": {"name": "HSE06, without phonons or spin–orbit coupling, but for the values that name the coupling", "program": "dft", "known_error": "In our tests HSE06 closed several narrow gaps, of up to 0.3 eV, and an optical one of 0.75 eV. A zero can also be false where the real crystal has a lower symmetry."}, "structure": {"cell": {"a": 6.491, "b": 3.833, "c": 7.256, "beta": 91.15}, "sites": [["Hf", "1a", 0, 0, 0], ["Hf", "1b", 0.0599, 0.5, 0.621], ["Zr", "1a", 0.5087, 0, 0.1441], ["Ni", "1a", 0.3792, 0, 0.7612], ["Ni", "1a", 0.9204, 0, 0.3691], ["Ni", "1b", 0.1666, 0.5, 0.2551], ["Pd", "1b", 0.6808, 0.5, 0.8707], ["As", "1a", 0.2935, 0, 0.4437], ["As", "1a", 0.7675, 0, 0.666], ["As", "1b", 0.2879, 0.5, 0.941], ["As", "1b", 0.7939, 0.5, 0.2191]], "relaxed_in": "r²SCAN", "starting_structure": "a calculated one from the Open Quantum Materials Database"}, "values": {"band_gap_eV": 0.0, "band_gap_with_spin_orbit_eV": 0.0}, "ground_state": {"method": "r²SCAN", "program": "dft", "energy_above_hull_meV_per_atom": 27, "band_gap_eV": 0.0, "band_gap_with_spin_orbit_eV": 0.0, "magnetic_order": "none"}, "notes_on_the_results": {"notes": ["The valence and conduction bands overlap, by at least 0.49 eV.", "When HSE06 is made self-consistent with spin–orbit coupling, any gap is still under 0.05 eV."]}, "run_times": {"this_property": ["HSE06 single point with band energies (11 atoms, 105 k-points, bands at 16 k-points): 72 s on 16 vCPUs (AMD EPYC).", "HSE06+SOC single point with band energies (11 atoms, 105 k-points, bands at 5 k-points): 5.6 min on 32 vCPUs (AMD EPYC).", "Together these used 3.3 vCPU-hours."]}}